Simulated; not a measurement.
{"formula": "In5GaS7", "space_group": "P2_1/m", "property": "relaxed structure and formation energy", "method": {"name": "r²SCAN", "program": "dft", "known_error": "On compounds other than oxides and halides in our tests, it missed measured formation enthalpies by 0.06 eV per atom and volumes by 1.6% on average. Its competing phases and elements may have used any of our builds. Put on one zero, their energies agreed within 0.13 meV per atom in nine of ten, but about one magnetic run in fifty ended in another state."}, "notes": ["A learned potential took the relaxation's first steps, and DFT finished it. No distortion of lower symmetry was looked for, except any that an order of spins or orbitals brings, so the crystal may be unstable against one.", "The hull is built from a list of measured and predicted phases of these elements, in the same method. Most of those were relaxed by a learned potential and then loosely by DFT, which in a few left the potential's cell as it was.", "A label such as In1 counts that element's sites, in the structure's order.", "Our list of phases has no other structure of this formula, so none was compared."], "structure": {"cell": {"a": 9.117, "b": 3.886, "c": 17.179, "beta": 101.75}, "sites": [["In", "2e", 0.0253, 0.25, 0.105], ["In", "2e", 0.0782, 0.25, 0.6308], ["In", "2e", 0.327, 0.25, 0.9683], ["In", "2e", 0.6435, 0.25, 0.4513], ["In", "2e", 0.8145, 0.25, 0.6884], ["Ga", "2e", 0.4663, 0.25, 0.7805], ["S", "2e", 0.1165, 0.25, 0.8461], ["S", "2e", 0.1674, 0.25, 0.5004], ["S", "2e", 0.2453, 0.25, 0.2273], ["S", "2e", 0.5347, 0.25, 0.0916], ["S", "2e", 0.5592, 0.25, 0.5903], ["S", "2e", 0.7407, 0.25, 0.3173], ["S", "2e", 0.8315, 0.25, 0.9685]], "relaxed_in": "r²SCAN", "before_relaxation": {"source": "a guess, made by putting other elements into another crystal's structure, and relaxing or resizing it with learned potentials", "space_group": "P2_1/m", "cell": {"a": 9.1, "b": 3.882, "c": 17.296, "beta": 102.3}, "sites": [["In", "2e", 0.027, 0.25, 0.1049], ["In", "2e", 0.0823, 0.25, 0.6301], ["In", "2e", 0.3254, 0.25, 0.9697], ["In", "2e", 0.6419, 0.25, 0.4511], ["In", "2e", 0.8191, 0.25, 0.6881], ["Ga", "2e", 0.4791, 0.25, 0.7856], ["S", "2e", 0.1142, 0.25, 0.8466], ["S", "2e", 0.1679, 0.25, 0.4999], ["S", "2e", 0.2444, 0.25, 0.2295], ["S", "2e", 0.5379, 0.25, 0.0912], ["S", "2e", 0.5617, 0.25, 0.59], ["S", "2e", 0.738, 0.25, 0.3183], ["S", "2e", 0.8295, 0.25, 0.9673]]}}, "values": {"formation_energy_eV_per_atom": -0.675, "energy_above_hull_meV_per_atom": 67, "cohesive_energy_eV_per_atom": 3.41, "band_gap_eV": 0.76, "gap_is_direct": true, "least_direct_gap_eV": 0.76, "density_g_per_cm3": 4.84, "volume_Å3_per_atom": 22.92, "magnetic_order": "none", "dimensions_of_bonding": 3, "is_polar": false, "nearest_neighbours_Å": {"In–S": 2.53, "Ga–S": 2.93}, "neighbours": {"In1, In3 and In4": "6 S at 2.54 to 2.78 Å [InS₆ octahedron, angles 84 to 98°]", "In2 and In5": "3 S at 2.53 to 2.59 Å and 1 In at 2.78 Å [InS₃, with angles of 90, 96, 97 and 99°]", "Ga": "6 S (2 at 2.93, 2 at 2.98 and 2 at 3.29 Å) [2 more S at 3.54 to 3.59 Å]", "S1": "3 In (1 at 2.54 and 2 at 2.57 Å)", "S2": "3 In (1 at 2.53 and 2 at 2.62 Å)", "S3": "3 In (2 at 2.55 and 1 at 2.59 Å) and 2 Ga at 3.29 Å", "S4 and S6": "3 In at 2.54 to 2.64 Å and 2 Ga at 2.93 to 2.98 Å", "S5": "4 In (1 at 2.58, 1 at 2.65 and 2 at 2.68 Å)", "S7": "5 In (1 at 2.63, 2 at 2.77 and 2 at 2.78 Å)"}, "shortest_distances_of_other_pairs_Å": {"In–Ga": 3.7, "Ga–Ga": 3.89}, "lowest_mixture_of_other_formulas": [{"formula": "InS", "space_group": "P6_3/mmc", "share_of_atoms": 0.615, "formation_energy_eV_per_atom": -0.707, "structure_is_by_analogy": true}, {"formula": "InGaS3", "space_group": "Cmc2_1", "share_of_atoms": 0.385, "formation_energy_eV_per_atom": -0.798, "structure_is_from": "the Materials Project"}], "energy_above_that_mixture_meV_per_atom": 67}, "notes_on_the_results": {"notes": ["Through its 3 to 6 S, each In shares edges with 0 to 7 In and 0 to 1 Ga, and corners with 2 to 7 In (In–S–In 97 to 176°) and 2 to 4 Ga. Through its 6 S, Ga shares faces with 2 Ga, edges with 3 In, and corners with 12 In.", "The formation energy is relative to tetragonal In, α-Ga and orthorhombic S₈.", "The InS in the mixture lies 5 meV per atom below a measured form, which is in space group Pnnm (COD 1540925).", "No moments survive from a start with parallel spins.", "The band gap is direct, at the zone-boundary point k = (0, 0, 0.5). Here k is in the reciprocal axes of the conventional cell.", "At its size, the gap in r²SCAN is typically 20 to 40% too narrow, by our tests, and can be under half the real one."]}, "run_times": {"relaxation_and_ground_state": ["The learned potential PET-MAD, first guess at the structure, which DFT may not use (26 atoms): 16 s on 4 vCPUs (AMD EPYC).", "r²SCAN single point (26 atoms, 16 k-points, spin-polarised): 12 s on 16 vCPUs (AMD EPYC).", "r²SCAN relaxation, 2 runs (26 atoms): 10 s (72 k-points, 2 steps) and 18 s (16 k-points, 8 steps) on 16 vCPUs (AMD EPYC).", "r²SCAN single point with band energies, 2 runs (26 atoms, 48 k-points): 16 s (bands at 18 k-points) and 29 s (bands at 82 k-points) on 16 vCPUs (AMD EPYC).", "Together these used 24 vCPU-minutes."]}}